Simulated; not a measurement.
{"material": "Si₀.₁₈₇₅Ge₀.₈₁₂₅/Ge on Si₀.₇₅Ge₀.₂₅(110)", "family": "junctions of silicon, germanium and tin", "design": {"substrate": "Si0.75Ge0.25", "face": "110", "first": "Si0.1875Ge0.8125", "second": "Ge"}, "junction": "Si₀.₁₈₇₅Ge₀.₈₁₂₅/Ge on Si₀.₇₅Ge₀.₂₅(110)", "substrate": "Si0.75Ge0.25", "face": "110", "method": "VASP. Each layer is strained to the substrate's lattice and relaxed in r²SCAN+rVV10. Its band edges are HSE06's, plus the shift that spin–orbit coupling gives the valence edge in r²SCAN. A superlattice of the two, relaxed in r²SCAN, lines them up. An alloy's conduction edge is the centre of its lowest unfolded valley. Its valence edge comes from the centre of its cell's three top levels, split again by the standard three-band formula, with its parents' calculated splitting under this strain and the cell's own strength of spin–orbit coupling.", "check_against_measurements": {"summary": "Against 19 measured junctions on (001), the barrier for holes missed by 0.10 eV on average, which passed narrowly. Most were measured by only one laboratory each, 17 have pure silicon as one side, and only three differ in tin, by up to 10%. The four barriers for electrons all join silicon to alloys with at most 35% germanium, so those in germanium-rich or tin alloys are unchecked, as are junctions of germanium with its tin alloys, the (110) face and the gaps.", "properties": {"barrier for holes": {"bar": "met", "least_change_taken_as_resolved": "0.2 eV"}, "barrier for electrons": {"bar": "missed, with only four measured junctions against the six needed, though those were 0.05 eV off on average", "least_change_taken_as_resolved": "0.2 eV"}}}, "limits": "The atoms are at rest and the interfaces abrupt. Each layer is taken as coherent and uniform, whether or not it could be grown so. This method's gaps are mostly too small, by up to about 0.3 eV in cubic III–V compounds, 0.5 in cubic II–VI ones and 0.9 in ZnO, so it can close a narrow gap that is really open. Against the centre of the top levels in cells of 256 atoms, in r²SCAN without spin–orbit coupling, an alloy's valence edge was mostly within 0.04 eV, but up to 0.12 too low in alloys of very unlike anions, whose highest, partly localised level lay up to 0.18 above it. The small cell also mixes the valleys, so the conduction edge can lie 0.3 eV above the cell's lowest level, and is then uncertain by about 0.1.", "definition": "A barrier is the step in energy that a carrier meets in passing from the first layer into the second, as the mean of the superlattice's two interfaces. For electrons it is the second layer's conduction edge less the first's, and for holes the first layer's valence edge less the second's.", "barriers_eV": {"HSE06": {"electrons": 0.036, "holes": -0.199}, "HSE06 with spin–orbit coupling": {"electrons": 0.036, "holes": -0.205}}, "alignment_as_calculated": "of type II, with electrons in the first layer and holes in the second, whose edges lie 0.40 eV apart, though its smaller barrier is near enough to zero for the method's error to change the type", "first_layer": {"material": "Si0.1875Ge0.8125", "cell": "one special quasirandom structure of 32 atoms", "unstrained_a_by_Vegards_law_A": 5.609, "mean_strain_in_plane_percent": -2.19, "strain_along_growth_axis_percent": 0.96, "mean_tensile_stress_in_plane_GPa": -4.2, "mean_bond_lengths_A": {"Ge–Ge": 2.416, "Si–Ge": 2.378, "Si–Si": 2.34}, "band_gap_eV": {"HSE06": 0.669, "HSE06 with spin–orbit coupling": 0.601}, "HSE06_valleys_above_conduction_edge_eV": {"Δ": [0.25, 0.25, 0.0], "X": [0.37, 0.36, 0.01], "L": [0.55, 0.57, 0.17, 0.17], "Γ": [0.97]}, "splitting_of_top_two_valence_bands_from_its_parents_under_this_strain_eV": 0.121, "small_cells_own_highest_level_above_the_valence_edge_eV": -0.004, "structure_before_relaxing": {"cell_A": [[7.758, 0.0, 0.0], [0.0, 10.972, 0.0], [0.0, 0.0, 8.039]], "symbols": ["Ge", "Ge", "Si", "Ge", "Ge", "Si", "Ge", "Ge", "Si", "Ge", "Ge", "Ge", "Ge", "Ge", "Ge", "Ge", "Ge", "Ge", "Ge", "Ge", "Ge", "Ge", "Si", "Ge", "Si", "Ge", "Ge", "Ge", "Ge", "Si", "Ge", "Ge"], "positions_A": [[0.0, 0.0, 1.005], [0.0, 1.372, 3.014], [1.94, 2.743, 3.014], [1.94, 4.114, 1.005], [0.0, 0.0, 5.024], [0.0, 1.372, 7.034], [1.94, 2.743, 7.034], [1.94, 4.114, 5.024], [0.0, 5.486, 1.005], [0.0, 6.858, 3.014], [1.94, 8.229, 3.014], [1.94, 9.6, 1.005], [0.0, 5.486, 5.024], [0.0, 6.858, 7.034], [1.94, 8.229, 7.034], [1.94, 9.6, 5.024], [3.879, 0.0, 1.005], [3.879, 1.372, 3.014], [5.819, 2.743, 3.014], [5.819, 4.114, 1.005], [3.879, 0.0, 5.024], [3.879, 1.372, 7.034], [5.819, 2.743, 7.034], [5.819, 4.114, 5.024], [3.879, 5.486, 1.005], [3.879, 6.858, 3.014], [5.819, 8.229, 3.014], [5.819, 9.6, 1.005], [3.879, 5.486, 5.024], [3.879, 6.858, 7.034], [5.819, 8.229, 7.034], [5.819, 9.6, 5.024]]}, "structure_after_relaxing": {"cell_A": [[7.758, 0.0, 0.0], [0.0, 10.972, 0.0], [0.0, 0.0, 8.009]], "symbols": ["Ge", "Ge", "Si", "Ge", "Ge", "Si", "Ge", "Ge", "Si", "Ge", "Ge", "Ge", "Ge", "Ge", "Ge", "Ge", "Ge", "Ge", "Ge", "Ge", "Ge", "Ge", "Si", "Ge", "Si", "Ge", "Ge", "Ge", "Ge", "Si", "Ge", "Ge"], "positions_A": [[-0.001, 0.042, 0.97], [0.024, 1.386, 3.0], [1.943, 2.771, 2.995], [1.941, 4.124, 1.02], [-0.001, 0.039, 5.037], [-0.023, 1.387, 7.011], [1.914, 2.748, 7.014], [1.941, 4.08, 4.985], [0.001, 5.483, 1.0], [-0.005, 6.817, 2.974], [1.936, 8.235, 2.996], [1.938, 9.595, 0.99], [0.001, 5.488, 5.005], [0.005, 6.818, 7.036], [1.966, 8.209, 7.016], [1.938, 9.581, 5.017], [3.879, 0.025, 1.001], [3.854, 1.388, 3.0], [5.816, 2.776, 2.996], [5.819, 4.124, 0.965], [3.879, 0.023, 5.005], [3.904, 1.387, 7.011], [5.843, 2.745, 7.015], [5.819, 4.081, 5.04], [3.879, 5.499, 0.972], [3.884, 6.818, 2.976], [5.822, 8.237, 2.996], [5.819, 9.594, 0.997], [3.879, 5.504, 5.036], [3.874, 6.819, 7.035], [5.793, 8.206, 7.017], [5.819, 9.581, 5.011]]}}, "second_layer": {"material": "Ge", "cell": "four atoms", "unstrained_a_by_Vegards_law_A": 5.65, "mean_strain_in_plane_percent": -2.9, "strain_along_growth_axis_percent": 1.56, "mean_tensile_stress_in_plane_GPa": -5.6, "mean_bond_lengths_A": {"Ge–Ge": 2.413}, "band_gap_eV": {"HSE06": 0.506, "HSE06 with spin–orbit coupling": 0.432}, "HSE06_valleys_above_conduction_edge_eV": {"L": [0.58, 0.58, 0.0, 0.0], "X": [0.59, 0.59, 0.01], "Δ": [0.39, 0.39, 0.02], "Γ": [0.55]}, "r2SCAN_splitting_of_top_two_valence_bands_eV": 0.158, "structure_before_relaxing": {"cell_A": [[3.879, 0.0, 0.0], [0.0, 5.486, 0.0], [0.0, 0.0, 4.066]], "symbols": ["Ge", "Ge", "Ge", "Ge"], "positions_A": [[0.0, 0.0, 1.017], [0.0, 1.372, 3.05], [1.94, 2.743, 3.05], [1.94, 4.114, 1.017]]}, "structure_after_relaxing": {"cell_A": [[3.879, 0.0, 0.0], [0.0, 5.486, 0.0], [0.0, 0.0, 4.057]], "symbols": ["Ge", "Ge", "Ge", "Ge"], "positions_A": [[0.0, 0.018, 1.014], [-0.0, 1.353, 3.043], [1.94, 2.761, 3.043], [1.94, 4.096, 1.014]]}}, "superlattice_before_relaxing": {"cell_A": [[7.758, 0.0, 0.0], [0.0, 10.972, 0.0], [0.0, 0.0, 32.246]], "symbols": ["Ge", "Ge", "Si", "Ge", "Ge", "Si", "Ge", "Ge", "Si", "Ge", "Ge", "Ge", "Ge", "Ge", "Ge", "Ge", "Ge", "Ge", "Ge", "Ge", "Ge", "Ge", "Si", "Ge", "Si", "Ge", "Ge", "Ge", "Ge", "Si", "Ge", "Ge", "Ge", "Ge", "Si", "Ge", "Ge", "Si", "Ge", "Ge", "Si", "Ge", "Ge", "Ge", "Ge", "Ge", "Ge", "Ge", "Ge", "Ge", "Ge", "Ge", "Ge", "Ge", "Si", "Ge", "Si", "Ge", "Ge", "Ge", "Ge", "Si", "Ge", "Ge", "Ge", "Ge", "Ge", "Ge", "Ge", "Ge", "Ge", "Ge", "Ge", "Ge", "Ge", "Ge", "Ge", "Ge", "Ge", "Ge", "Ge", "Ge", "Ge", "Ge", "Ge", "Ge", "Ge", "Ge", "Ge", "Ge", "Ge", "Ge", "Ge", "Ge", "Ge", "Ge", "Ge", "Ge", "Ge", "Ge", "Ge", "Ge", "Ge", "Ge", "Ge", "Ge", "Ge", "Ge", "Ge", "Ge", "Ge", "Ge", "Ge", "Ge", "Ge", "Ge", "Ge", "Ge", "Ge", "Ge", "Ge", "Ge", "Ge", "Ge", "Ge", "Ge", "Ge", "Ge"], "positions_A": [[7.757, 0.042, 0.97], [0.024, 1.386, 3.0], [1.943, 2.771, 2.995], [1.941, 4.124, 1.02], [7.757, 0.039, 5.037], [7.735, 1.387, 7.011], [1.914, 2.748, 7.014], [1.941, 4.08, 4.985], [0.001, 5.483, 1.0], [7.753, 6.817, 2.974], [1.936, 8.235, 2.996], [1.938, 9.595, 0.99], [0.001, 5.488, 5.005], [0.005, 6.818, 7.036], [1.966, 8.209, 7.016], [1.938, 9.581, 5.017], [3.879, 0.025, 1.001], [3.854, 1.388, 3.0], [5.816, 2.776, 2.996], [5.819, 4.124, 0.965], [3.879, 0.023, 5.005], [3.904, 1.387, 7.011], [5.843, 2.745, 7.015], [5.819, 4.081, 5.04], [3.879, 5.499, 0.972], [3.884, 6.818, 2.976], [5.822, 8.237, 2.996], [5.819, 9.594, 0.997], [3.879, 5.504, 5.036], [3.874, 6.819, 7.035], [5.793, 8.206, 7.017], [5.819, 9.581, 5.011], [7.757, 0.042, 8.979], [0.024, 1.386, 11.009], [1.943, 2.771, 11.003], [1.941, 4.124, 9.028], [7.757, 0.039, 13.045], [7.735, 1.387, 15.02], [1.914, 2.748, 15.023], [1.941, 4.08, 12.993], [0.001, 5.483, 9.008], [7.753, 6.817, 10.983], [1.936, 8.235, 11.005], [1.938, 9.595, 8.999], [0.001, 5.488, 13.014], [0.005, 6.818, 15.044], [1.966, 8.209, 15.025], [1.938, 9.581, 13.026], [3.879, 0.025, 9.009], [3.854, 1.388, 11.008], [5.816, 2.776, 11.004], [5.819, 4.124, 8.973], [3.879, 0.023, 13.014], [3.904, 1.387, 15.019], [5.843, 2.745, 15.024], [5.819, 4.081, 13.049], [3.879, 5.499, 8.981], [3.884, 6.818, 10.984], [5.822, 8.237, 11.005], [5.819, 9.594, 9.006], [3.879, 5.504, 13.045], [3.874, 6.819, 15.044], [5.793, 8.206, 15.025], [5.819, 9.581, 13.019], [0.0, 0.018, 17.032], [0.0, 1.353, 19.06], [1.94, 2.761, 19.06], [1.94, 4.096, 17.032], [0.0, 0.018, 21.089], [0.0, 1.353, 23.117], [1.94, 2.761, 23.117], [1.94, 4.096, 21.089], [0.0, 0.018, 25.146], [0.0, 1.353, 27.175], [1.94, 2.761, 27.175], [1.94, 4.096, 25.146], [0.0, 0.018, 29.203], [0.0, 1.353, 31.232], [1.94, 2.761, 31.232], [1.94, 4.096, 29.203], [0.0, 5.504, 17.032], [0.0, 6.839, 19.06], [1.94, 8.247, 19.06], [1.94, 9.582, 17.032], [0.0, 5.504, 21.089], [0.0, 6.839, 23.117], [1.94, 8.247, 23.117], [1.94, 9.582, 21.089], [0.0, 5.504, 25.146], [0.0, 6.839, 27.175], [1.94, 8.247, 27.175], [1.94, 9.582, 25.146], [0.0, 5.504, 29.203], [0.0, 6.839, 31.232], [1.94, 8.247, 31.232], [1.94, 9.582, 29.203], [3.879, 0.018, 17.032], [3.879, 1.353, 19.06], [5.819, 2.761, 19.06], [5.819, 4.096, 17.032], [3.879, 0.018, 21.089], [3.879, 1.353, 23.117], [5.819, 2.761, 23.117], [5.819, 4.096, 21.089], [3.879, 0.018, 25.146], [3.879, 1.353, 27.175], [5.819, 2.761, 27.175], [5.819, 4.096, 25.146], [3.879, 0.018, 29.203], [3.879, 1.353, 31.232], [5.819, 2.761, 31.232], [5.819, 4.096, 29.203], [3.879, 5.504, 17.032], [3.879, 6.839, 19.06], [5.819, 8.247, 19.06], [5.819, 9.582, 17.032], [3.879, 5.504, 21.089], [3.879, 6.839, 23.117], [5.819, 8.247, 23.117], [5.819, 9.582, 21.089], [3.879, 5.504, 25.146], [3.879, 6.839, 27.175], [5.819, 8.247, 27.175], [5.819, 9.582, 25.146], [3.879, 5.504, 29.203], [3.879, 6.839, 31.232], [5.819, 8.247, 31.232], [5.819, 9.582, 29.203]]}, "superlattice_after_relaxing": {"cell_A": [[7.758, 0.0, 0.0], [0.0, 10.972, 0.0], [0.0, 0.0, 32.246]], "symbols": ["Ge", "Ge", "Si", "Ge", "Ge", "Si", "Ge", "Ge", "Si", "Ge", "Ge", "Ge", "Ge", "Ge", "Ge", "Ge", "Ge", "Ge", "Ge", "Ge", "Ge", "Ge", "Si", "Ge", "Si", "Ge", "Ge", "Ge", "Ge", "Si", "Ge", "Ge", "Ge", "Ge", "Si", "Ge", "Ge", "Si", "Ge", "Ge", "Si", "Ge", "Ge", "Ge", "Ge", "Ge", "Ge", "Ge", "Ge", "Ge", "Ge", "Ge", "Ge", "Ge", "Si", "Ge", "Si", "Ge", "Ge", "Ge", "Ge", "Si", "Ge", "Ge", "Ge", "Ge", "Ge", "Ge", "Ge", "Ge", "Ge", "Ge", "Ge", "Ge", "Ge", "Ge", "Ge", "Ge", "Ge", "Ge", "Ge", "Ge", "Ge", "Ge", "Ge", "Ge", "Ge", "Ge", "Ge", "Ge", "Ge", "Ge", "Ge", "Ge", "Ge", "Ge", "Ge", "Ge", "Ge", "Ge", "Ge", "Ge", "Ge", "Ge", "Ge", "Ge", "Ge", "Ge", "Ge", "Ge", "Ge", "Ge", "Ge", "Ge", "Ge", "Ge", "Ge", "Ge", "Ge", "Ge", "Ge", "Ge", "Ge", "Ge", "Ge", "Ge", "Ge", "Ge"], "positions_A": [[7.764, 0.028, 1.0], [0.026, 1.388, 3.013], [1.941, 2.771, 2.997], [1.94, 4.123, 1.024], [7.757, 0.041, 5.047], [7.734, 1.39, 7.018], [1.913, 2.749, 7.016], [1.941, 4.082, 4.986], [0.006, 5.493, 0.994], [7.755, 6.821, 2.971], [1.938, 8.236, 3.0], [1.939, 9.585, 0.988], [-0.0, 5.489, 5.003], [0.005, 6.819, 7.034], [1.967, 8.21, 7.018], [1.938, 9.586, 5.02], [3.874, 0.026, 0.985], [3.852, 1.389, 2.99], [5.817, 2.774, 3.003], [5.819, 4.149, 0.995], [3.879, 0.027, 5.001], [3.905, 1.39, 7.01], [5.845, 2.746, 7.022], [5.819, 4.079, 5.048], [3.873, 5.495, 1.009], [3.882, 6.821, 2.995], [5.82, 8.24, 2.992], [5.819, 9.599, 0.991], [3.88, 5.503, 5.048], [3.875, 6.819, 7.041], [5.792, 8.207, 7.017], [5.819, 9.583, 5.01], [7.758, 0.045, 8.984], [0.026, 1.392, 11.012], [1.942, 2.776, 11.003], [1.941, 4.127, 9.029], [7.758, 0.041, 13.044], [7.733, 1.372, 15.026], [1.912, 2.73, 15.021], [1.941, 4.077, 12.997], [0.0, 5.484, 9.005], [7.753, 6.815, 10.979], [1.936, 8.233, 11.007], [1.938, 9.596, 9.002], [0.001, 5.487, 13.012], [0.003, 6.84, 15.022], [1.968, 8.222, 15.031], [1.938, 9.586, 13.026], [3.879, 0.029, 9.011], [3.853, 1.394, 11.011], [5.816, 2.78, 11.01], [5.819, 4.126, 8.978], [3.878, 0.026, 13.015], [3.906, 1.373, 15.034], [5.845, 2.729, 15.029], [5.818, 4.079, 13.06], [3.88, 5.499, 8.981], [3.884, 6.816, 10.98], [5.822, 8.237, 11.005], [5.82, 9.596, 9.006], [3.879, 5.504, 13.039], [3.877, 6.84, 15.015], [5.791, 8.22, 15.022], [5.819, 9.589, 13.015], [-0.006, 0.033, 17.001], [-0.001, 1.352, 19.046], [1.941, 2.762, 19.058], [1.941, 4.097, 17.029], [0.001, 0.017, 21.078], [0.0, 1.352, 23.109], [1.94, 2.761, 23.116], [1.939, 4.095, 21.087], [-0.0, 0.018, 25.14], [-0.0, 1.348, 27.172], [1.94, 2.757, 27.176], [1.94, 4.093, 25.147], [-0.001, 0.016, 29.206], [0.001, 1.368, 31.225], [1.94, 2.778, 31.235], [1.94, 4.1, 29.2], [-0.006, 5.492, 17.038], [-0.002, 6.835, 19.062], [1.938, 8.245, 19.054], [1.938, 9.591, 17.033], [0.001, 5.504, 21.091], [0.0, 6.837, 23.121], [1.939, 8.245, 23.116], [1.94, 9.577, 21.086], [0.0, 5.503, 25.15], [-0.0, 6.841, 27.178], [1.939, 8.249, 27.172], [1.94, 9.582, 25.142], [-0.001, 5.505, 29.206], [0.002, 6.814, 31.256], [1.939, 8.231, 31.226], [1.94, 9.577, 29.204], [3.884, 0.018, 17.047], [3.88, 1.353, 19.07], [5.817, 2.763, 19.052], [5.819, 4.071, 17.002], [3.879, 0.015, 21.093], [3.879, 1.353, 23.118], [5.818, 2.762, 23.11], [5.819, 4.098, 21.081], [3.879, 0.017, 25.144], [3.88, 1.348, 27.172], [5.819, 2.758, 27.17], [5.819, 4.094, 25.142], [3.88, 0.015, 29.202], [3.878, 1.367, 31.217], [5.818, 2.776, 31.228], [5.819, 4.097, 29.194], [3.886, 5.507, 16.992], [3.881, 6.833, 19.038], [5.82, 8.245, 19.063], [5.819, 9.577, 17.036], [3.878, 5.505, 21.077], [3.879, 6.836, 23.112], [5.819, 8.245, 23.118], [5.819, 9.58, 21.09], [3.879, 5.503, 25.147], [3.879, 6.841, 27.178], [5.819, 8.249, 27.174], [5.819, 9.582, 25.145], [3.88, 5.506, 29.21], [3.877, 6.815, 31.264], [5.819, 8.23, 31.236], [5.819, 9.573, 29.209]]}, "run_times": ["r²SCAN+rVV10 relaxation of a strained layer in VASP, 2 runs (4 to 32 atoms): 198 to 2,114 s each on 16 vCPUs (AMD EPYC).", "r²SCAN and HSE06 levels of a strained layer in VASP, 2 runs (4 to 32 atoms): 234 to 2,954 s each on 16 vCPUs (AMD EPYC, Intel Xeon).", "r²SCAN levels of a strained layer, without and with spin–orbit coupling, in VASP, 2 runs (4 to 32 atoms): 76 to 693 s each on 16 vCPUs (AMD EPYC).", "r²SCAN relaxation of the superlattice in VASP (128 atoms): 1,938 s on 60 vCPUs (AMD EPYC)."]}